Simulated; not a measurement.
{"conductor": "TaSi2 (C40)", "space_group": "P6_222 (180)", "shape": "a free-standing (0001) film", "atoms_in_the_bare_cut's_repeat": "TaSi2", "nominal_thickness_nm_at_r²SCAN's_lattice": 0.22, "series": ["The (0001) films of TaSi2 (C40)"], "about": "The ballistic conductance counts the channels that are open along the current, with the atoms at rest. It's the most that this perfect periodic structure could pass, with ideal contacts, and isn't a resistivity: a real line conducts far less once it's longer than a mean free path, and roughness can scatter its surface's states most.", "method": "Plane-wave PAW DFT in VASP, in r²SCAN, PBEsol and RPBE, at 450 eV, with the datasets Si and Ta_pv, about 15 Å of vacuum and no dipole correction. The structure is r²SCAN's, and in PBEsol and RPBE it's scaled evenly to that method's own bulk volume, without being relaxed again. The self-consistent run, which gives the work function, has a Gaussian smearing of 0.06 eV, and k-points that span 60 Å or more. In its fixed potential we took the bands and their slopes at 440 k-points in r²SCAN, on a mesh that is 3 times as fine near the Fermi level. Our own script then continued each level linearly across its cell of that mesh, found the chemical potential at 300 K, and averaged the number of open channels over the electrons' energies. The bulk's values are calculated likewise, along the same direction. The nominal thickness is that of a layer that holds the conductor's atoms at the bulk's mean volume for an atom. The excess energy is at 0 K, over as much of the bulk crystal as its atoms make. 1 fΩ m² is 10⁻¹⁵ Ω m², and one quantum is 77.5 µS.", "structure_found_by": "It's a flat cut through the crystal. It keeps r²SCAN's bulk lattice along its plane, in the shortest repeat. PBEsol relaxed all its atoms, both as cut and from a shaken start with no symmetry. The shaken one ended no lower, to within 4 meV, so r²SCAN then relaxed the other. Longer repeats and other packings weren't searched, so it needn't be the lowest form, and a real film might reconstruct or break up. r²SCAN's relaxation has 0.1 eV of smearing, and k-points that span 40 Å or more. With those it also tried a start with parallel moments, and larger moments where a start didn't settle. The cell is 0.378 eV lower with moments, so it was relaxed again with them. r²SCAN's final run at that structure had a largest moment of 0.80 μB and a conductance along [11-20] of 1.49 per fΩ m². It started from the relaxation's moments on the atoms, which needn't restart the relaxation's state. Another start ended 308 meV lower, with a largest moment of 0.77 μB and a conductance along [11-20] of 1.95 per fΩ m². We then relaxed it once more, from that other start, with the final run's settings, and with each stage taking the last one's density. It then lay 308 meV below the first of those two states. The results are all at this last structure, where the other methods start from its moments, and take a start from larger ones only if it ends over 3 meV lower. Another magnetic order may be lower still.", "tests": "Our sums gave free electrons' exact conductance within 1% in one, two and three dimensions, but they can miscount at a node or a small gap, usually upwards, unless the mesh there is very fine. Several metals' bulk conductances are within about 1% of those that a second code, our DFT code, gave by another method, and CoSi's and CuAl2's within 3%. A finer mesh moved most tested bulks' by at most about 1%. In seven films, of Cu, Ru, Mo, NiAl, MoP, CoSi and NbAs, a cutoff of 600 eV, 5 Å more vacuum, denser k-points or a finer mesh for the bands moved r²SCAN's conductance by at most 1.1%, its excess energy by 0.4% and its work function by 0.03 eV (0.7%). ", "lab_check": "The conductance hasn't been checked against measurements. The work functions missed our check, on 24 clean faces of ten elements, in films of 1.5 nm or more, against Derry, Kern and Worth's recommended values (as arXiv:1902.07811 quotes them). On average r²SCAN's were 0.28 eV (5.9%) off, PBEsol's 0.20 eV (4.2%) and RPBE's 0.41 eV (8.7%), mostly too low, where our mark was 5%. Their changes between faces were 38 to 43% off, against a mark of 35%, though about 89% had the right sign.", "doubts": ["Some of these results are doubtful; see the notes after them."], "results": {"r²SCAN": {"ballistic_conductance_along": {"[11-20]": {"in_quanta_of_2e2_over_h_per_nm_of_width": 5.49, "per_area_of_the_cross_section_per_fOhm_m2": 1.95, "the_bulk's_per_fOhm_m2": 0.373, "over_the_bulk's": 5.22, "quanta_with_the_chemical_potential_shifted_by_eV": {"-0.2": 5.15, "-0.1": 5.43, "+0.1": 5.09, "+0.2": 4.35}, "percent_in_the_up_spin": 50, "conductivity_over_the_bulk's_if_all_states_had_one_lifetime": 9.26}, "[10-10]": {"in_quanta_of_2e2_over_h_per_nm_of_width": 5.65, "per_area_of_the_cross_section_per_fOhm_m2": 2.0, "the_bulk's_per_fOhm_m2": 0.355, "over_the_bulk's": 5.64, "quanta_with_the_chemical_potential_shifted_by_eV": {"-0.2": 5.34, "-0.1": 5.63, "+0.1": 5.16, "+0.2": 4.36}, "percent_in_the_up_spin": 50, "conductivity_over_the_bulk's_if_all_states_had_one_lifetime": 9.26}}, "density_of_states_at_the_chemical_potential_per_eV_and_atom_of_the_conductor": 1.01, "the_bulk's_density_of_states": 0.301, "work_function_eV": 4.88, "excess_energy_eV_per_atom": 2.015, "excess_energy_per_nominal_surface_J_m2": 2.44, "moments_in_the_atoms'_spheres_muB": {"least": 0.0, "most": 0.77, "sum": 0.77}}, "PBEsol": {"lengths_scaled_by": 0.9975, "ballistic_conductance_along": {"[11-20]": {"in_quanta_of_2e2_over_h_per_nm_of_width": 6.09, "per_area_of_the_cross_section_per_fOhm_m2": 2.16, "the_bulk's_per_fOhm_m2": 0.374, "over_the_bulk's": 5.79, "quanta_with_the_chemical_potential_shifted_by_eV": {"-0.2": 5.41, "-0.1": 6.45, "+0.1": 5.62, "+0.2": 4.73}, "percent_in_the_up_spin": 54, "conductivity_over_the_bulk's_if_all_states_had_one_lifetime": 9.69}, "[10-10]": {"in_quanta_of_2e2_over_h_per_nm_of_width": 6.27, "per_area_of_the_cross_section_per_fOhm_m2": 2.23, "the_bulk's_per_fOhm_m2": 0.359, "over_the_bulk's": 6.21, "quanta_with_the_chemical_potential_shifted_by_eV": {"-0.2": 5.54, "-0.1": 6.57, "+0.1": 5.75, "+0.2": 4.79}, "percent_in_the_up_spin": 53, "conductivity_over_the_bulk's_if_all_states_had_one_lifetime": 9.69}}, "density_of_states_at_the_chemical_potential_per_eV_and_atom_of_the_conductor": 2.15, "the_bulk's_density_of_states": 0.326, "work_function_eV": 4.88, "excess_energy_eV_per_atom": 2.156, "excess_energy_per_nominal_surface_J_m2": 2.63, "moments_in_the_atoms'_spheres_muB": {"least": 0.0, "most": 0.74, "sum": 0.74}}, "RPBE": {"lengths_scaled_by": 1.0097, "ballistic_conductance_along": {"[11-20]": {"in_quanta_of_2e2_over_h_per_nm_of_width": 5.54, "per_area_of_the_cross_section_per_fOhm_m2": 1.95, "the_bulk's_per_fOhm_m2": 0.37, "over_the_bulk's": 5.27, "quanta_with_the_chemical_potential_shifted_by_eV": {"-0.2": 5.55, "-0.1": 5.82, "+0.1": 5.03, "+0.2": 4.35}, "percent_in_the_up_spin": 51, "conductivity_over_the_bulk's_if_all_states_had_one_lifetime": 8.93}, "[10-10]": {"in_quanta_of_2e2_over_h_per_nm_of_width": 5.7, "per_area_of_the_cross_section_per_fOhm_m2": 2.0, "the_bulk's_per_fOhm_m2": 0.353, "over_the_bulk's": 5.67, "quanta_with_the_chemical_potential_shifted_by_eV": {"-0.2": 5.67, "-0.1": 5.98, "+0.1": 5.1, "+0.2": 4.36}, "percent_in_the_up_spin": 50, "conductivity_over_the_bulk's_if_all_states_had_one_lifetime": 8.93}}, "density_of_states_at_the_chemical_potential_per_eV_and_atom_of_the_conductor": 1.23, "the_bulk's_density_of_states": 0.338, "work_function_eV": 4.77, "excess_energy_eV_per_atom": 1.839, "excess_energy_per_nominal_surface_J_m2": 2.19, "moments_in_the_atoms'_spheres_muB": {"least": 0.01, "most": 0.82, "sum": 0.84}}, "PBEsol+SOC": {"no_result": "It's magnetic in PBEsol, and we added spin–orbit coupling only where there are no moments."}}, "agreement_on_the_conductance_per_area": {"[11-20]": {"range_across_methods_as_percent_of_their_mean": 11, "it_is": "above the bulk's in every method"}, "[10-10]": {"range_across_methods_as_percent_of_their_mean": 11, "it_is": "above the bulk's in every method"}}, "inside_the_film": {"about": "In r²SCAN. The shares of the conductance along [11-20] weigh each state by its projections on the atoms' spheres, which favour d orbitals.", "layers": 1, "percent_of_the_conductance_by_layer_from_the_top": [["TaSi2", 100.0]]}, "structure_in_r²SCAN": {"repeat_A": [[4.7827, 0.0, 0.0], [2.3914, 4.142, 0.0]], "currents'_directions": {"[11-20]": [1.0, 0.0, 0.0], "[10-10]": [0.866, -0.5, 0.0]}, "atoms_A": [["Si", 3.587, 3.452, 7.5], ["Si", 5.978, 4.832, 7.5], ["Ta", 1.195, 2.071, 7.5]], "their_moments_muB": [0.0, 0.0, 0.77]}, "notes_on_the_results": {"doubts": ["It has moments in r²SCAN, unlike the bulk in these runs. r²SCAN tends to overestimate a metal's moments, so they may be too large or spurious.", "In r²SCAN two starts ended in different states of the spins, and this is the lowest that we found."]}, "run_times": ["r²SCAN relaxation of a bulk crystal, in VASP, 2 runs (9 atoms): 101 to 241 s each on 16 vCPUs (AMD EPYC).", "r²SCAN bands of a bulk crystal, in VASP (9 atoms): 383 s on 32 vCPUs (Intel Xeon).", "PBEsol relaxation of a bulk crystal, in VASP, 2 runs (9 atoms): 39 to 92 s each on 16 vCPUs (AMD EPYC).", "PBEsol bands of a bulk crystal, in VASP (9 atoms): 187 s on 32 vCPUs (AMD EPYC).", "RPBE relaxation of a bulk crystal, in VASP, 2 runs (9 atoms): 45 to 143 s each on 16 vCPUs (AMD EPYC, Intel Xeon).", "RPBE bands of a bulk crystal, in VASP (9 atoms): 181 s on 32 vCPUs (AMD EPYC).", "PBEsol bands with spin–orbit coupling of a bulk crystal, in VASP (9 atoms): 596 s on 32 vCPUs (AMD EPYC).", "PBEsol relaxation of a film, in VASP, 2 runs (3 atoms): 44 to 69 s each on 16 vCPUs (AMD EPYC).", "r²SCAN relaxation of a film, in VASP, 2 runs (3 atoms): 38 to 154 s each on 16 vCPUs (AMD EPYC).", "r²SCAN single point of a film, in VASP, 4 runs (3 atoms): 278 to 521 s each on 16 vCPUs (AMD EPYC).", "r²SCAN bands of a film, in VASP, 2 runs (3 atoms): 1,890 to 2,198 s each on 16 vCPUs (AMD EPYC).", "r²SCAN single point of a bulk crystal, in VASP (9 atoms): 117 s on 16 vCPUs (AMD EPYC).", "PBEsol bands of a film, in VASP, 2 runs (3 atoms): 602 to 638 s each on 16 vCPUs (Intel Xeon).", "PBEsol single point of a film, in VASP, 2 runs (3 atoms): 78 to 79 s each on 16 vCPUs (Intel Xeon).", "PBEsol single point of a bulk crystal, in VASP (9 atoms): 55 s on 16 vCPUs (Intel Xeon).", "RPBE bands of a film, in VASP, 2 runs (3 atoms): 556 to 735 s each on 16 vCPUs (Intel Xeon).", "RPBE single point of a film, in VASP, 2 runs (3 atoms): 60 to 75 s each on 16 vCPUs (AMD EPYC, Intel Xeon).", "RPBE single point of a bulk crystal, in VASP (9 atoms): 74 s on 16 vCPUs (Intel Xeon).", "r²SCAN relaxation and then bands of a film, in VASP (3 atoms): 1,701 s on 16 vCPUs (AMD EPYC)."]}